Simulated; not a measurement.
{"formula": "GaP", "space_group": "F-43m", "property": "sound speeds, the Debye temperature, and rough estimates of the thermal conductivity", "method": {"name": "Christoffel's equation for sound, starting from the crystal as relaxed in BLYP", "program": "dft", "run_in": "BLYP", "by_quantity": ["Debye temperature, longitudinal speed of sound, transverse speed of sound: BLYP, from the elastic constants"], "in_general": "The elastic constants, from strained cells in the ground state's own method, give the speeds and the Debye temperature. Cahill's model gives the conductivity of a glass, and Slack's formula a rough one for the crystal, with no scattering calculated and the anharmonicity guessed from Poisson's ratio. In our test on 51 measured crystals, with r²SCAN's elastic constants, Slack's was typically off by a factor of 2.6, either way. The ground state's own program gives the stresses. Our own scripts fit the elastic constants to them, and apply the published formulas."}, "structure": {"cell": {"a": 5.597}, "sites": [["Ga", "4a", 0, 0, 0], ["P", "4c", 0.25, 0.25, 0.25]], "relaxed_in": "BLYP", "starting_structure": "a measured one from the Crystallography Open Database"}, "values": {"longitudinal_sound_speed_of_a_polycrystal_in_km/s": 5.85, "shear_sound_speed_of_a_polycrystal_in_km/s": 3.6, "Debye_mean_of_the_sound_speeds_in_km/s": 3.95, "highest_sound_speed_in_any_direction_in_km/s": 6.19, "lowest_sound_speed_in_any_direction_in_km/s": 3.08, "acoustic_impedance_of_a_polycrystal_in_MRayl": 22.3, "Debye_temperature_from_the_elastic_constants_in_K": 420, "least_lattice_thermal_conductivity_at_300_K_by_Cahill's_model_in_W/(m_K)": 0.83, "lattice_thermal_conductivity_at_300_K_by_Slack's_formula_in_W/(m_K)": 44.5}, "notes_on_the_results": {"notes": ["Sound, from the elastic constants by the DFT code's BLYP: in a polycrystal 5.85 km/s lengthwise and 3.60 in shear, from a bulk modulus of 64.9 GPa, a shear modulus of 49.3 GPa and a density of 3.81 g/cm³. Its acoustic impedance is 22.3 MRayl.", "The three waves' speeds in km/s are 5.44, 3.99 and 3.99 along a. Over all directions they range from 3.08 to 6.19.", "Debye temperature: 420 K, from a mean speed of 3.95 km/s, which is over the single crystal's directions and weights the slowest waves most.", "Cahill's model gives 0.83 W/(m K) at 300 K for the conductivity that its lattice would have as a glass, which is roughly the least that it could have.", "Slack's formula gives 44 W/(m K) at 300 K, for 2 atoms in the primitive cell and a Grüneisen parameter of 1.27, which is only guessed from Poisson's ratio, 0.20. No scattering of phonons was calculated."]}, "run_times": {"this_calculation": ["BLYP relaxation in a fixed cell for the elastic constants, 2 runs (2 atoms, 432 k-points, 3 steps): 4 s each on 4 vCPUs (Intel Xeon)."]}}